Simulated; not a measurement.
{"formula": "Tl2Au2P2Se6", "space_group": "C2/m", "property": "orbital make-up of the electronic states", "method": {"name": "r²SCAN+rVV10, with Löwdin's projections of the states", "program": "our DFT code", "known_error": "In our tests on 61 crystals, our DFT code and VASP agreed within 0.05 eV on a centre and 1 point on a share nine times in ten, but another choice of orbitals often changes a share by 10 to 60% of itself, and typically moves a centre by 0.1 eV, or by 0.3 for an early metal's d and 0.7 for a metal's p."}, "notes": ["Our DFT code projects the states on free atoms' orbitals, made orthogonal by Löwdin's method, and our own script averages over energy, so counts and shares are approximate.", "A shell's centre is the mean energy of the middle 80% of its filled states, over all its element's atoms, and its marks are the means around their 10% and 90% points. Its count includes its share of the bonds, so a formally empty shell has one too.", "The shares of the highest filled and the lowest empty state are means over any states that are degenerate with them. Those within 0.3 eV can differ, since a flatter band nearby can outweigh that state.", "The rest of the states lies in shells that aren't named, such as most elements' outer s, or in no orbital, as between the atoms. At the lowest empty state it is so large that the named shells are a poor description. Most metals' empty p shells aren't projected on, so their neighbours' counts and shares take in part of that weight.", "These states are calculated without spin–orbit coupling, which would split Au 5d, Se 4p and Tl 6p.", "The remaining notes are on the crystal's structure and ground state.", "Without spin–orbit coupling, a narrow gap in r²SCAN+rVV10 of a compound of Sb, Te, Hg or Tl can be too wide as well as too narrow."], "values": {"filled_shells": {"Tl 6s": {"electrons_per_atom": 2.0, "centre_eV": -4.41, "lower_mark_eV": -5.9, "upper_mark_eV": -1.2}, "Tl 6p": {"electrons_per_atom": 1.0, "centre_eV": null, "lower_mark_eV": null, "upper_mark_eV": -1.1}, "Au 5d": {"electrons_per_atom": 9.6, "centre_eV": -3.44, "lower_mark_eV": -5.1, "upper_mark_eV": -2.0}, "P 3p": {"electrons_per_atom": 3.0, "centre_eV": null, "lower_mark_eV": null, "upper_mark_eV": -2.7}, "Se 4p": {"electrons_per_atom": 4.4, "centre_eV": -2.73, "lower_mark_eV": -6.3, "upper_mark_eV": -0.6}}, "shares_within_0.3_eV_of_the_valence_band_top_percent": {"Se 4p": 87, "Au 5d": 9, "P 3p": 1, "the rest": 3}, "shares_within_0.3_eV_of_the_conduction_band_bottom_percent": {"Se 4p": 37, "Tl 6p": 15, "P 3p": 7, "Au 5d": 3, "Tl 6s": 1, "the rest": 36}, "shares_of_the_highest_filled_state_percent": {"Se 4p": 84, "Au 5d": 12, "the rest": 4}, "shares_of_the_lowest_empty_state_percent": {"Se 4p": 37, "Tl 6p": 9, "P 3p": 8, "Au 5d": 1, "the rest": 44}}, "structure": {"cell": {"a": 12.248, "b": 7.163, "c": 8.363, "beta": 121.6}, "sites": [["Tl", "4i", 0.2186, 0, 0.7731], ["Au", "4g", 0, 0.2673, 0], ["P", "4i", 0.4664, 0, 0.3463], ["Se", "4i", 0.2598, 0, 0.1826], ["Se", "8j", 0.0604, 0.2435, 0.3262]], "relaxed_in": "r²SCAN+rVV10", "starting_structure": "a measured one from the Crystallography Open Database"}, "ground_state": {"method": "r²SCAN+rVV10", "program": "our DFT code", "energy_above_hull_meV_per_atom": 0, "magnetic_order": "none"}, "repeats": [{"of": "the analysis of the shells", "report": ["Where the record gives no value, any figure that this repeat has for it isn't a value either.", "Our own script projected VASP's r²SCAN+rVV10 states of our DFT code's structure on free atoms' orbitals, made orthogonal by Löwdin's method, so counts and shares are approximate.", "Filled states per atom, of the shells that this analysis covers, with their centre, and in brackets their mean energies around the 10% and the 90% mark: Tl 6s, 2.0 electrons at −4.41 eV (−5.91 to −1.16); Tl 6p, 1.0 electrons at −3.73 eV (−13.08 to −1.09); Au 5d, 9.6 electrons at −3.46 eV (−5.10 to −2.00); P 3p, 3.0 electrons at −6.59 eV (−13.45 to −2.67); Se 4p, 4.4 electrons at −2.73 eV (−6.36 to −0.61).", "Energies are from the valence-band top, and states are counted down to −12 eV, or −17 for Tl 6s, Tl 6p, P 3p and Se 4p. A shell may have gaps between its marks, and a little weight in a distant band can pull either one far out."]}, {"of": "the analysis of the band edges", "report": ["Where the record gives no value, any figure that this repeat has for it isn't a value either.", "Our own script projected VASP's r²SCAN+rVV10 states of our DFT code's structure on free atoms' orbitals, made orthogonal by Löwdin's method, so counts and shares are approximate.", "States within 0.3 eV of the valence-band top: 87% Se 4p, 9% Au 5d, 1% P 3p and 3% in other orbitals. The highest filled state itself is 85% Se 4p, 12% Au 5d and 3% in other orbitals.", "States within 0.3 eV of the conduction-band bottom: 38% Se 4p, 15% Tl 6p, 7% P 3p, 3% Au 5d, 1% Tl 6s and 37% in other orbitals. The lowest empty state itself is 37% Se 4p, 9% Tl 6p, 8% P 3p, 1% Au 5d and 44% in other orbitals.", "The analysis covers only Tl 6s, Tl 6p, Au 5d, P 3p and Se 4p, so any other shell, such as the s of Au, counts among the other orbitals, however large its part."]}], "notes_on_the_results": {"notes": ["Part of Tl 6p lies far down, among the s bands, which pull its lower mark down to −13.3 eV, and can pull its centre too, which comes out at −3.81 eV, so neither is given as a value.", "Part of P 3p lies far down, among the s bands, which pull its lower mark down to −13.4 eV, and can pull its centre too, which comes out at −6.60 eV, so neither is given as a value.", "Energies are from the valence-band top, and states are counted down to −12 eV, or −17 for Tl 6s, Tl 6p, P 3p and Se 4p. A shell may have gaps between its marks, so its centre is a mean and needn't be a level. Weight in a distant band can pull a mark far out, and the centre too."]}, "run_times": {"this_property": ["Our DFT code, r²SCAN+rVV10 single point with density of states (12 atoms, 5×5×5 k-mesh, 10×10×10 k-mesh for the density of states): 36 s on 16 vCPUs (AMD EPYC)."]}}